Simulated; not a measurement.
{"formula": "Na2NpI6", "space_group": "R-3", "property": "refractive index and optical absorption", "method": {"name": "r²SCAN+rVV10 by independent particles, moved to HSE06's gap, without excitons, local fields, phonons or spin–orbit coupling", "program": "dft", "known_error": "We have no test on magnets, and in our tests on 54 other crystals with direct gaps over 1.2 eV, it missed the refractive index measured below the gap by 3% on average."}, "notes": ["Spin–orbit coupling, which is left out, splits a partly filled f shell, and may change the gap and this spectrum markedly.", "The onsets share the error of HSE06's gap. We have no test on such magnets, and in our tests on four magnetic dioxides of actinides HSE06 missed the measured gap by 0.3 eV on average.", "The remaining notes are on the crystal's structure and ground state.", "A partly filled 5f shell has several states in r²SCAN, and a calculation can end in one that is up to 0.1 eV per atom above the lowest, with another gap and another ranking of the magnetic orders.", "The ground state's moments on neptunium are the spins alone, without the orbital moments that spin–orbit coupling brings. The real moments on neptunium, and their order, may be quite different, or they may vanish.", "r²SCAN puts the filled 5f levels of neptunium too high and the empty ones too low, so the real gap may be much wider than r²SCAN's, as it was by 1.5 to 2 eV in our tests of three dioxides.", "With spin–orbit coupling a gap in r²SCAN+rVV10 is usually too narrow, so it needn't be nearer the real one than the gap without.", "r²SCAN+rVV10 can choose the wrong magnetic order, or give one to a crystal that really has none."], "caution": "Some of these results are doubtful; see the notes after them.", "structure": {"cell": {"a": 7.695, "c": 20.71}, "sites": [["Na", "6c", 0, 0, 0.3305], ["Np", "3a", 0, 0, 0], ["I", "18f", -0.0064, 0.3128, 0.9146]], "relaxed_in": "r²SCAN+rVV10", "starting_structure": "a calculated one, made by putting other elements into a structure from the Materials Project or the Crystallography Open Database and relaxing it with the learned potential PET-OMat"}, "values": {"refractive_index_at_long_wavelengths": 2.05, "electronic_permittivity": 4.22, "refractive_index_at_589_nm": 2.22, "refractive_index_at_589_nm_by_polarisation": {"across c": 2.21, "along c": 2.23}, "birefringence_at_long_wavelengths": 0.012, "birefringence_at_589_nm": 0.022, "abbe_number": null, "onset_of_direct_absorption_at_1_per_μm_eV": 2.42, "onset_above_band_gap_eV": 0.11, "onset_of_direct_absorption_at_10_per_μm_eV": 2.62, "direct_absorption_at_589_nm_per_μm": 0, "efficiency_of_an_ideal_solar_cell_0.5_μm_thick_by_direct_absorption_percent": 13.4}, "ground_state": {"method": "r²SCAN+rVV10", "program": "dft", "energy_above_hull_meV_per_atom": 0, "magnetic_order": "antiferromagnetic"}, "notes_on_the_results": {"notes": ["Every transition is moved up by 0.89 eV, which makes the least direct gap 2.37 eV, as in HSE06. The band gap in HSE06 is 2.31 eV, and without phonons nothing is absorbed between the two.", "The transition across r²SCAN+rVV10's least direct gap is forbidden or nearly so: its Kane energy 2|p|²/m is under 0.01 eV. The first transition at that point whose mean Kane energy is 1 eV or more lies 2.53 eV higher.", "The polarisations' onsets lie close together: their spread, from where one reaches 1 per μm to where all do, is 0.03 eV.", "Up to 9 eV, the mean ε₂, smoothed by 0.1 eV, has 5 peaks, of which the lowest in energy and the most prominent are 2.1 at 2.7 eV, 5.2 at 4.9 eV, 4.0 at 6.0 eV and 7.1 at 8.4 eV.", "The mean index rises by 0.3380 from 656 to 486 nm, for an Abbe number of 3.6, which doesn't count, since the crystal absorbs at or near those wavelengths.", "Sunlight (AM1.5G) offers 8.8 mA/cm² above the band gap of 2.31 eV, of which a film 500 nm thick on a mirror, with no reflection at its front, absorbs 7.3 by direct transitions. With only the radiative loss of a perfect absorber with that gap, a film's efficiency would be 13.4%.", "In a magnet one shift for all transitions is crude, and those within an ion's own shell, which colour many such crystals, are missing. Local fields would lower the index and the absorption most for light polarised perpendicular to its layers. In our tests on four layered semiconductors, that index less the one within the layers was 0.2 to 0.6 too high, so a large birefringence may be half the real one, and a small one many times too small or of the wrong sign. With Np, spin–orbit coupling could lower the edge by anything from almost nothing to about 1.2 eV, and no value from this spectrum is corrected for that. If p, d or f levels of Np and I form a band edge, spin–orbit coupling mixes them, which can brighten a weak or forbidden transition, though not one that parity forbids. r²SCAN+rVV10 misplaces the f levels of Np, so the transitions from or to them are unreliable.", "The order of its spins splits polarisations that the given structure makes alike, so the spread of the onsets is unsure, and the birefringence may owe something to that order.", "The remaining notes are on the crystal's structure and ground state.", "The spins lie 7.7 Å or more apart and hardly couple, so they would be paramagnetic at all but the lowest temperatures.", "The ground state's band edges weren't searched for again with spin–orbit coupling, so its gap with that may be too wide."]}, "run_times": {"this_property": ["HSE06 single point with band energies, 2 runs (18 atoms, 12 k-points, bands at 9 k-points, spin-polarised): 16 to 20 min each on 32 vCPUs (Intel Xeon).", "PBEsol+U single point, 2 runs (18 atoms, 6 k-points, spin-polarised): 36 to 74 s each on 4 vCPUs (Intel Xeon).", "PBEsol+U search for the lowest filling of the orbitals (18 atoms, 6 k-points, spin-polarised, light settings): 3.0 min on 4 vCPUs (Intel Xeon).", "r²SCAN+rVV10 single point with independent-particle optics, 2 runs (18 atoms, 64 k-points, spin-polarised): 3.4 min (1 k-point for the optics, 56 empty bands) and 4.0 h (142 empty bands, k·p interpolation between the k-points) on 16 vCPUs (Intel Xeon).", "Together these used 85 vCPU-hours."]}}